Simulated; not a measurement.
{"formula": "Bi4O5Br2", "space_group": "P2_1", "property": "spin–orbit splittings at the band edges", "method": {"name": "r²SCAN with spin–orbit coupling", "program": "dft", "known_error": "In our tests on 11 semiconductors with no atom heavier than tellurium, r²SCAN's split-off energies were typically 5% under the measured ones (in Carrier and Wei, arXiv:cond-mat/0403409), while its gaps are usually too narrow, and its spin splittings have had only one test against measurement (Sakano et al., arXiv:1205.3005)."}, "notes": ["The bands, and so the gap, were made self-consistent with spin–orbit coupling, with no atom moved.", "Coordinates of k are in the reciprocal axes of the conventional cell.", "The remaining notes are on the crystal's structure and ground state.", "With spin–orbit coupling a gap in r²SCAN is usually too narrow, so it needn't be nearer the real one than the gap without."], "caution": "The crystal's structure or ground state is in some doubt; see the notes after the results.", "values": {"r²SCAN_gap_without_the_coupling_eV": 3.12, "r²SCAN_gap_with_the_coupling_eV": 2.73, "valence_top_at": "near k = (0.25, 0.33, −0.25)", "conduction_bottom_at": "near k = (0.12, 0, −0.04)", "valence_spin_splitting_meV": 9, "conduction_spin_splitting_meV": 36, "conduction_spin_splitting_coefficient_α_eV_Å": 0.47}, "measured": ["Measured on Bi4O5Br2 (monoclinic, P21): band gap 2.27 eV (powder, nanostructure, UV-Vis diffuse reflectance)."], "structure": {"cell": {"a": 10.986, "b": 5.661, "c": 14.647, "beta": 98.23}, "sites": [["Bi", "2a", 0.0659, 0, 0.2185], ["Bi", "2a", 0.0961, 0.0262, 0.9558], ["Bi", "2a", 0.144, 0.9175, 0.6964], ["Bi", "2a", 0.2241, 0.4384, 0.3707], ["Bi", "2a", 0.2341, 0.4694, 0.1156], ["Bi", "2a", 0.288, 0.42, 0.849], ["Bi", "2a", 0.4074, 0.9293, 0.2937], ["Bi", "2a", 0.4226, 0.9269, 0.5428], ["O", "2a", 0.0423, 0.3701, 0.2907], ["O", "2a", 0.0772, 0.7065, 0.0898], ["O", "2a", 0.0805, 0.205, 0.0955], ["O", "2a", 0.1517, 0.1658, 0.804], ["O", "2a", 0.1526, 0.668, 0.8041], ["O", "2a", 0.1946, 0.3809, 0.964], ["O", "2a", 0.2481, 0.6905, 0.2635], ["O", "2a", 0.252, 0.1778, 0.2601], ["O", "2a", 0.4238, 0.686, 0.4204], ["O", "2a", 0.4219, 0.1674, 0.4198], ["Br", "2a", 0.1143, 0.9008, 0.4449], ["Br", "2a", 0.2835, 0.4218, 0.6188], ["Br", "2a", 0.3732, 0.9064, 0.0552], ["Br", "2a", 0.4484, 0.9228, 0.7741]], "relaxed_in": "r²SCAN", "starting_structure": "a measured one from the Crystallography Open Database"}, "ground_state": {"method": "r²SCAN", "program": "dft", "energy_above_hull_meV_per_atom": 0, "magnetic_order": "none"}, "notes_on_the_results": {"notes": ["Without the coupling, neither edge is a threefold level that lies clear of the other bands, so no split-off energy is given.", "Spins at the valence edge: the band's two branches lie 9.2 meV apart. The edge is a valley away from the k-points at which time reversal makes them meet, so it has no linear coefficient.", "Spins at the conduction edge: the band's two branches lie 36 meV apart. The edge lies 0.072 Å⁻¹ from Γ, where time reversal makes them meet, and 13 meV lower than the band there. Near Γ they part by 2αk, with a linear coefficient α of 0.47 eV Å roughly along [3 0 2] and 0.14 across it. The edge's offset is partly in a direction with less splitting, and parts the levels only as 0.043 Å⁻¹ would at the largest α. The spins point towards the point or away from it, in a radial pattern, one way where k lies roughly along [1 0 0] and the other way where it lies across that. Their component along any one axis makes up at most 76% of their squared length, with each direction of k weighted by its splitting squared. Rashba's pattern makes up 12% of the spins' squared length, with the same weights.", "The remaining notes are on the crystal's structure and ground state.", "The ground state's band edges weren't searched for again with spin–orbit coupling, so its gap with that may be too wide.", "Without spin–orbit coupling, a wide gap in r²SCAN of an oxide of Bi is typically within about 10% of the measured edge of absorption."]}, "run_times": {"this_property": ["r²SCAN+SOC single point with band energies (44 atoms, 12 k-points, with a search for the band edges over many further k-points): 10 min on 16 vCPUs (AMD EPYC)."]}}